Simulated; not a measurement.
{"formula": "BaCoCr2O8", "space_group": "C2/m", "property": "dielectric response", "method": {"name": "r²SCAN+U (U = 2.3 eV on Co and 1 eV on Cr) finite displacements for the vibrations and the Born charges, by forces and Berry phases, and HSE06 perturbation theory for the electronic permittivity, at 0 K, in its magnetic order", "program": "dft", "known_error": "In our tests of this method on magnetic insulators in which HSE06 gave a value, most of them with a U, the electronic permittivity was typically 5% from the measured one (12 crystals, whose mean errors reached 10%), and the static one typically 7% (15, many measured at room temperature, whose mean errors reached 21%)."}, "notes": ["Perturbation theory here doesn't take r²SCAN with spin, so the electronic permittivity is HSE06's, on the same structure.", "The indices and the reflectance, at normal incidence, hold well below the gap and above the vibrations, and the polarisability is by Clausius and Mossotti's relation. A single permittivity is a mean over directions, and the single index and the reflectance follow from the mean electronic permittivity. The principal indices are listed lowest first, and the birefringence is their spread.", "Tensors have x along a and y in the plane of a and b, and a Born tensor is that of the atom at its site's listed position, with a row for each direction of the field. An element's sites are numbered in the structure's order.", "The listed frequencies are harmonic, at Γ and transverse, with each degenerate set given once, and a negative one is imaginary. Stability away from Γ wasn't calculated.", "The remaining notes are on the crystal's structure and ground state.", "In our tests on oxides, the gap in r²SCAN with a U missed measured ones by 0.5 eV on average, and was about as often too wide as too narrow.", "r²SCAN+U can choose the wrong magnetic order, or give one to a crystal that really has none.", "With a U, an order of the d orbitals can distort a crystal far more than it really does."], "caution": "Some of these results are doubtful; see the notes after them.", "structure": {"cell": {"a": 9.372, "b": 5.47, "c": 7.195, "beta": 90.48}, "sites": [["Ba", "2a", 0, 0, 0], ["Co", "2c", 0, 0, 0.5], ["Cr", "4i", 0.3352, 0, 0.2502], ["O", "4i", 0.1702, 0, 0.324], ["O", "4i", 0.3311, 0, 0.0237], ["O", "8j", 0.0802, 0.2526, 0.6807]], "relaxed_in": "r²SCAN+U (U = 2.3 eV on Co and 1 eV on Cr)", "starting_structure": "a calculated one from the Alexandria database"}, "values": {"static_permittivity": null, "electronic_permittivity": 3.6, "ionic_permittivity": null, "refractive_index": 1.9, "principal_refractive_indices": [1.805, 1.939, 1.943], "birefringence": 0.138, "reflectance_below_the_gap": 0.096, "electronic_polarisability_Å3_per_formula_unit": 20.4, "static_permittivity_tensor": null, "electronic_permittivity_tensor": [[3.76, 0, 0], [0, 3.78, 0], [0, 0, 3.26]], "born_charges_e": [{"site": "Ba", "mean": 2.82, "tensor": [[2.87, 0, -0.03], [0, 2.87, 0], [0.02, 0, 2.71]]}, {"site": "Co", "mean": 2.84, "tensor": [[2.92, 0, 0.16], [0, 3.13, 0], [0.07, 0, 2.48]]}, {"site": "Cr", "mean": 3.35, "tensor": [[3.59, 0, 0.06], [0, 3.66, 0], [0.02, 0, 2.81]]}, {"site": "O1", "mean": -1.58, "tensor": [[-3.21, 0, 0.66], [0, -0.56, 0], [0.48, 0, -0.97]]}, {"site": "O2", "mean": -1.31, "tensor": [[-0.73, 0, -0.06], [0, -0.71, 0], [-0.05, 0, -2.49]]}, {"site": "O3", "mean": -1.65, "tensor": [[-1.28, -1.22, -0.36], [-1.16, -2.69, -0.59], [-0.25, -0.44, -0.97]]}], "infrared_active_frequencies_cm-1": [54, 57, 89, 138, 148, 150, 199, 222, 269, 350, 358, 406, 425, 429, 912, 922, 926, 941], "permittivity_that_each_adds": null, "other_optical_frequencies_cm-1": [-37, 97, 99, 155, 161, 182, 365, 366, 415, 421, 423, 879, 896, 931, 978], "highest_polar_longitudinal_frequency_cm-1": 1017}, "ground_state": {"method": "r²SCAN+U", "program": "dft", "energy_above_hull_meV_per_atom": 13, "magnetic_order": "ferromagnetic", "kind_of_order_is_decided_in_this_method": false}, "notes_on_the_results": {"notes": ["The static permittivity is too unsure to count as a result. A vibration at Γ is imaginary, at 37i cm⁻¹, so in r²SCAN+U the crystal would distort, unless zero-point motion or heat holds it. The ions' response holds only at a minimum. Moving the atoms along the vibration at 37i cm⁻¹ would lower the space group to P-1. As calculated, the static permittivity would be 11.5 along b, and from 5.52 to 10.9 in the plane of a and c, with a mean of 9.32.", "The lowest optical vibration's kinetic energy is 100% O, and the highest one's 72% O and 28% Cr.", "By site, the lowest vibration's kinetic energy is 66% O3 and 34% O1.", "The structure's symmetry forbids piezoelectricity.", "For comparison, the crystal was relaxed again and calculated wholly in PBEsol, with a U of 3.32 eV on Co and 2.8 eV on Cr. Its volume there is 1.8% smaller. Its gap on the k-mesh is then 1.51 eV. That gives a mean electronic permittivity of 4.28 and a static one of 12.4, with the lowest vibration at 13i cm⁻¹. That relaxation, and any run in PBEsol with phonons or Berry phases, count in this record's times, but not in its values.", "The remaining notes are on the crystal's structure and ground state.", "The crystal's structure is within 0.1 Å of space group P-3m1.", "The crystal's relaxation began in space group P-3m1 with 12 atoms in the primitive cell, and didn't keep that symmetry.", "The magnetic order is undecided, since the lowest states are too close to rank with confidence.", "The gap depends on the order: in r²SCAN+U and on the same k-points, another state, with opposed spins and no net moment, has a gap that is 0.08 eV wider."]}, "run_times": {"this_property": ["r²SCAN+U finite-difference Γ-point phonons with their ground state (12 atoms, 75 k-points, spin-polarised): 3.1 min on 16 vCPUs (AMD EPYC).", "r²SCAN+U single point with Berry-phase polarisation, 23 runs (12 atoms, 144 k-points, spin-polarised): 9 to 46 s each on 16 vCPUs, summing to 7.9 min.", "HSE06 single point (12 atoms, 24 k-points, spin-polarised): 2.5 min on 16 vCPUs (AMD EPYC).", "HSE06 DFPT permittivity and Born charges with their ground state (12 atoms, 24 k-points, further k-points of its own for the field's response, spin-polarised): 4.5 min on 16 vCPUs (AMD EPYC).", "PBEsol+U single point, 4 runs (12 atoms, spin-polarised): from 7 s (36 k-points, light settings) to 24 s (64 k-points) on 4 vCPUs (Intel Xeon), summing to 52 s.", "PBEsol+U search for the lowest filling of the orbitals, 2 runs (12 atoms, 18 k-points, spin-polarised, light settings): 6 to 72 s each on 4 vCPUs (Intel Xeon).", "PBEsol+U relaxation, 2 runs (12 atoms, spin-polarised): 11 s (240 k-points, 2 steps) and 14 s (64 k-points, 7 steps) on 16 vCPUs.", "PBEsol+U single point with band energies, 2 runs (12 atoms, 240 k-points, spin-polarised): 9 s (bands at 87 k-points) and 28 s (bands at 26 k-points) on 16 vCPUs.", "PBEsol+U DFPT Γ-point phonons, permittivity and Born charges with their ground state (12 atoms, 84 k-points, 336-point k-mesh for the field's response in a reduced basis, 672-point k-mesh for the sum of the electric susceptibility, spin-polarised): 7.4 min on 16 vCPUs (AMD EPYC).", "Together these used 7.2 vCPU-hours."]}}